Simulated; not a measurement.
{"property": "hyperfine couplings of a paramagnetic defect, as ESR and ENDOR would see them", "host": "β-Ga₂O₃", "formula": "Ga2O3", "defect": "Li on a site of Ga next to S on a site of O", "symbol": "Li_Ga–S_O", "charge": -1, "spin_S": "1/2", "lies_on": "site 1 of Ga's 2 kinds (4 O at a mean 1.84 Å in the crystal) and site 1 of O's 3 kinds (3 Ga at a mean 1.91 Å in the crystal)", "method": "Every coupling is calculated by DFT, and not measured, in the plane-wave PAW program VASP 6.6.1 (a patched build), with the tensors as in Szász, Hornos, Marsman and Gali (Phys. Rev. B 88, 075202). Each is under its method's name: the screened hybrid HSE06; DD-PBE0, an unscreened hybrid with a share of 1/ε∞ = 0.265 of exact exchange (with ε∞ from r²SCAN in our DFT code); the meta-GGA r²SCAN; or the GGA PBEsol. With less exact exchange a trapped carrier tends to spread further. The cell has 170 sites, on r²SCAN's lattice from our DFT code, with the Γ point alone, a cutoff of 435 eV and the PAW files Ga_d_GW, Li_sv_GW, O and S_GW. The starting structure and the spin came from an earlier search over sites, shapes and spins, in r²SCAN and HSE06 in our DFT code. HSE06 relaxed it at that spin, aiming at forces under 0.05 eV/Å. Each method was then made self-consistent at that one structure and spin, from HSE06's orbitals. The contact term includes VASP's perturbative term for the core's polarisation at O, which VASP finds with a GGA's potential in every method. It leaves out the frozen core's polarisation at Ga and S. The calculation is scalar-relativistic, with no spin–orbit coupling, and so has no g shift and no orbital term. It has no vibrations either. Nuclear spins, moments and abundances are from EasySpin's table, after Stone (IAEA INDC(NDS)-0658 and 0650).", "lab_check": "For nuclei other than transition-metal guests' own, the method passed its check against 73 measured couplings of 45 centres: HSE06's median error in a coupling's size was 7%, with 65 within 30%. DD-PBE0's was 7%, r²SCAN's 10% and PBEsol's 19%. HSE06's median error in 16 measured quadrupole couplings' sizes was 8%, and 58 of 71 centres had the point group of their source's model. Signs weren't checked, and many of the measured values were read from abstracts or from others' tables. Another 8 measured centres have no finished calculation.", "known_error": "In tests in HSE06 on a few centres, the largest coupling of the atom with the most spin changed by up to 7% in a cell twice as large (5 centres, in SiC, AlN, Si₃N₄ and HfO₂), by up to 3% with a higher cutoff and finer grids (9 centres), and by under 1% when relaxed further (10). In the first two of those tests, weaker couplings changed by up to 11% and 6%. All of those were at the Γ point. For five more centres in smaller cells of InGaZnO₄, In₂O₃ and ZnO, three of them at a mean-value point, the higher cutoff and finer grids changed none by over 4%. In narrower gaps the spin reaches further, and the errors are larger: for Se⁺ in Si, in PBEsol, 512 sites on a mesh changed the nearest Si's coupling by about 20%, and a weaker one by over a factor of two. Each PAW file was tested on a few small radicals or free ions, against all-electron X2C in PySCF in the same functional, with the coupling's operator by our own code. Each isotope below has VASP's error in a for the worst test with s-like spin, and for the worst with pure p or d spin, whose a comes from polarisation alone, where there was such a test. Those errors are percentages of the all-electron HSE06 value, and a positive one lies on the side away from zero. With p or d spin, much of r²SCAN's and PBEsol's difference from HSE06 in a is this error in the core's treatment, so b and the atoms' spins compare the functionals more fairly. The field gradients weren't tested in that way. Quadrupole couplings of B, Zn, Ga, Ge and In may be somewhat off. Searching 61 defects again, with three times the random moves, found a lower state at 7 of their 183 stable charges (4%).", "definitions": "Couplings are for H = S·A·I, with the state's whole spin S, and include the sign of the isotope's magnetic moment. The isotropic part a is the contact term. The axial part b is half of the dipolar principal value of largest size, so an axial tensor has a + 2b along its axis and a − b across it. At g = 2, 28.0 MHz splits a line by 1 mT. Vzz is the electric field gradient's principal value of largest size, and η is |Vxx − Vyy|/|Vzz|. In the methods other than HSE06, b and Vzz are from the principal values whose axes lie nearest to HSE06's. An atom's spin is the net spin, in electrons, of all the space that is nearer to it than to any other atom, so a vacancy's is shared among its neighbours. The parts by angular momentum are those within its PAW sphere, which misses much of a diffuse orbital and can take in some of a neighbour's. Places are in Å from the defect's middle. They and the axes are in the Cartesian frame of the primitive cell below. A small v is a vacancy.", "notes": ["In the search this charge was never the lowest, at any Fermi level in the gap, so it would be seen only out of equilibrium, as after light or irradiation.", "The quadrupole coupling of Li may be somewhat too large. "], "structure_in_HSE06": {"in_words": "One S lies 0.35 Å from a 3-fold site of O, with 2 Ga at 2.30 Å, 1 Li at 2.37 Å and 4 O at 2.85 to 2.96 Å. One Li lies 0.81 Å from a 4-fold site of Ga, with 3 O at 1.82 to 1.83 Å and 1 S at 2.37 Å. Those two atoms are 2.37 Å apart.", "atoms_as_element_x_y_z_spin": ["S -0.42 0.00 -1.11 0.75", "Li 0.42 0.00 1.11 0.01", "O 1.24 1.54 0.63 0.06", "O 1.24 -1.55 0.64 0.06", "O -1.28 -0.01 1.80 0.00", "Ga 0.09 -1.62 -2.65 0.00", "Ga 0.09 1.62 -2.66 0.00"]}, "spin_on_all_atoms_by_element": {"HSE06": {"Ga": 0.0, "Li": 0.01, "O": 0.25, "S": 0.75}, "DD-PBE0": {"Ga": 0.0, "Li": 0.01, "O": 0.24, "S": 0.75}, "r²SCAN": {"Ga": -0.01, "Li": 0.01, "O": 0.3, "S": 0.7}, "PBEsol": {"Ga": 0.01, "Li": 0.01, "O": 0.37, "S": 0.62}}, "isotopes": {"³³S": {"I": "3/2", "γ/2π_MHz/T": 3.272, "Q_barn": -0.0678, "natural_abundance_percent": 0.76, "tests_on_radicals": {"with s-like spin": {"all_electron_a_in_HSE06_MHz": 230, "VASP's_error_percent": {"HSE06": 1, "r²SCAN": -3, "PBEsol": 3}}, "with pure p spin": {"all_electron_a_in_HSE06_MHz": 34.3, "VASP's_error_percent": {"HSE06": -1, "r²SCAN": -18, "PBEsol": 18}}, "VASP's_error_in_b_in_HSE06_percent": 0}}, "⁷Li": {"I": "3/2", "γ/2π_MHz/T": 16.548, "Q_barn": -0.04, "natural_abundance_percent": 92.41, "tests_on_radicals": {"with s-like spin": {"all_electron_a_in_HSE06_MHz": 385, "VASP's_error_percent": {"HSE06": -5, "r²SCAN": -7, "PBEsol": -4}}}}, "⁶⁹Ga": {"I": "3/2", "γ/2π_MHz/T": 10.248, "Q_barn": 0.171, "natural_abundance_percent": 60.108, "tests_on_radicals": {"with s-like spin": {"all_electron_a_in_HSE06_MHz": 1783, "VASP's_error_percent": {"HSE06": -1, "r²SCAN": -3, "PBEsol": 0}}, "with pure p spin": {"all_electron_a_in_HSE06_MHz": -310, "VASP's_error_percent": {"HSE06": 22, "r²SCAN": 31, "PBEsol": 5}}, "VASP's_error_in_b_in_HSE06_percent": -2}}, "¹⁷O": {"I": "5/2", "γ/2π_MHz/T": -5.774, "Q_barn": -0.0256, "natural_abundance_percent": 0.038, "tests_on_radicals": {"with s-like spin": {"all_electron_a_in_HSE06_MHz": -275, "VASP's_error_percent": {"HSE06": 3, "r²SCAN": 15, "PBEsol": 6}}, "with pure p spin": {"all_electron_a_in_HSE06_MHz": -58.8, "VASP's_error_percent": {"HSE06": 5, "r²SCAN": 69, "PBEsol": 19}}, "VASP's_error_in_b_in_HSE06_percent": 2}}}, "about_the_shells": "No symmetry was imposed on the runs. The approximate point group has those of the crystal's operations that keep the nearby atoms within 0.07 Å (0.2 Å in a flexible network, if its bonds match), and the main spins and their couplings within 15%, in HSE06 or on a mesh if one was run. Spins and tensors are averaged over it, since the supercell and its k-point often have less symmetry than the defect. Where they split like nuclei by more than that, the group found is too low. A shell is the nuclei of one element that lie about as far from the defect's middle and whose principal values match within about 5% of the largest, by symmetry or by chance. Its values are their mean, and its place, neighbours and axis are those of one of them. Only the defect's own atoms, those with the most spin and the most strongly coupled are given, and none that lies nearly as close to the defect's image in the next cell. The values are for one frozen structure, whose spin can be gathered on fewer atoms than ESR finds. A real centre that hops or tunnels between like distortions shows their average, and one on another of the host's sites may differ.", "approximate_point_group": "Cs", "shells": [{"nucleus": "³³S", "count": 1, "role": "the defect's own and the one with the most spin in HSE06", "place_Å": "-0.42 0.00 -1.11", "neighbours": "2 Ga at 2.30 Å and 1 Li at 2.37 Å", "spin_on_each_atom": {"HSE06": 0.747, "DD-PBE0": 0.754, "r²SCAN": 0.696, "PBEsol": 0.617}, "spin_in_its_sphere_in_HSE06": {"s": 0.015, "p": 0.474, "d": 0.001}, "isotropic_a_MHz": {"HSE06": 14.8, "DD-PBE0": 13.4, "r²SCAN": 45.2, "PBEsol": 18.0}, "axial_b_MHz": {"HSE06": 75.5, "DD-PBE0": 76.2, "r²SCAN": 69.7, "PBEsol": 62.8}, "principal_values_in_HSE06_MHz": [166, -61.4, -60.0], "axis_of_b_in_HSE06": "0.93 0.00 0.36", "quadrupole_coupling_eQVzz/h_MHz": {"HSE06": -36.2, "DD-PBE0": -36.7, "r²SCAN": -31.8, "PBEsol": -27.2}, "η_in_HSE06": 0.15}, {"nucleus": "⁷Li", "count": 1, "role": "the defect's own", "place_Å": "0.42 0.00 1.11", "from_the_nearest_atom_with_the_most_spin_Å": 2.37, "neighbours": "3 O at 1.82 to 1.83 Å and 1 S at 2.37 Å", "spin_on_each_atom": {"HSE06": 0.009, "DD-PBE0": 0.01, "r²SCAN": 0.007, "PBEsol": 0.008}, "isotropic_a_MHz": {"HSE06": -2.12, "DD-PBE0": -2.08, "PBEsol": -1.97}, "axial_b_MHz": {"HSE06": 1.69, "DD-PBE0": 1.71, "r²SCAN": 1.48, "PBEsol": 1.23}, "principal_values_in_HSE06_MHz": [-4.06, -3.54, 1.26], "axis_of_b_in_HSE06": "0.19 0.00 0.98", "quadrupole_coupling_eQVzz/h_MHz": {"HSE06": -0.38, "DD-PBE0": -0.38, "r²SCAN": -0.38, "PBEsol": -0.34}, "η_in_HSE06": 0.2}, {"nucleus": "⁶⁹Ga", "count": 2, "place_Å": "0.09 -1.62 -2.65", "from_the_nearest_atom_with_the_most_spin_Å": 2.3, "neighbours": "5 O at 1.94 to 2.13 Å and 1 S at 2.30 Å", "spin_on_each_atom": {"HSE06": -0.003, "DD-PBE0": -0.003, "r²SCAN": -0.005, "PBEsol": -0.001}, "spin_in_its_sphere_in_HSE06": {"s": -0.004, "p": -0.005, "d": 0.001}, "isotropic_a_MHz": {"HSE06": -70.9, "DD-PBE0": -71.1, "r²SCAN": -74.8, "PBEsol": -64.2}, "axial_b_MHz": {"HSE06": -1.26, "DD-PBE0": -1.29, "r²SCAN": -1.62, "PBEsol": -0.81}, "principal_values_in_HSE06_MHz": [-73.5, -69.9, -69.4], "axis_of_b_in_HSE06": "-0.22 0.77 0.60", "quadrupole_coupling_eQVzz/h_MHz": {"HSE06": -11.5, "DD-PBE0": -11.6, "r²SCAN": -12.0, "PBEsol": -11.8}, "η_in_HSE06": 0.59}, {"nucleus": "¹⁷O", "count": 2, "place_Å": "1.24 -1.55 0.64", "from_the_nearest_atom_with_the_most_spin_Å": 2.86, "neighbours": "2 Ga at 1.79 to 1.84 Å and 1 Li at 1.82 Å", "spin_on_each_atom": {"HSE06": 0.061, "DD-PBE0": 0.059, "r²SCAN": 0.079, "PBEsol": 0.096}, "spin_in_its_sphere_in_HSE06": {"s": 0.003, "p": 0.051}, "isotropic_a_MHz": {"HSE06": -19.6, "DD-PBE0": -19.7, "r²SCAN": -23.4, "PBEsol": -16.6}, "core's_part_of_a_in_HSE06_MHz": 8.45, "axial_b_MHz": {"HSE06": -10.3, "DD-PBE0": -9.95, "r²SCAN": -13.1, "PBEsol": -15.0}, "principal_values_in_HSE06_MHz": [-40.2, -9.41, -9.3], "axis_of_b_in_HSE06": "0.35 -0.56 0.75", "quadrupole_coupling_eQVzz/h_MHz": {"HSE06": -5.56, "DD-PBE0": -5.58, "r²SCAN": -5.3, "PBEsol": -5.19}, "η_in_HSE06": 0.7}, {"nucleus": "¹⁷O", "count": 2, "place_Å": "-2.77 -1.54 -0.21", "from_the_nearest_atom_with_the_most_spin_Å": 2.96, "neighbours": "3 Ga at 1.83 to 1.95 Å", "spin_on_each_atom": {"HSE06": 0.023, "DD-PBE0": 0.023, "r²SCAN": 0.027, "PBEsol": 0.03}, "spin_in_its_sphere_in_HSE06": {"s": 0.001, "p": 0.018}, "isotropic_a_MHz": {"HSE06": -8.41, "DD-PBE0": -8.51, "r²SCAN": -9.1, "PBEsol": -7.01}, "core's_part_of_a_in_HSE06_MHz": 3.03, "axial_b_MHz": {"HSE06": -4.02, "DD-PBE0": -3.97, "r²SCAN": -4.66, "PBEsol": -4.88}, "principal_values_in_HSE06_MHz": [-16.5, -4.55, -4.23], "axis_of_b_in_HSE06": "0.75 0.48 -0.45", "quadrupole_coupling_eQVzz/h_MHz": {"HSE06": 5.66, "DD-PBE0": 5.66, "r²SCAN": 5.46, "PBEsol": 5.44}, "η_in_HSE06": 0.43}, {"nucleus": "¹⁷O", "count": 2, "place_Å": "-1.84 -1.54 -3.29", "from_the_nearest_atom_with_the_most_spin_Å": 3.03, "neighbours": "4 Ga at 1.87 to 2.09 Å", "spin_on_each_atom": {"HSE06": 0.024, "DD-PBE0": 0.024, "r²SCAN": 0.025, "PBEsol": 0.027}, "spin_in_its_sphere_in_HSE06": {"s": 0.001, "p": 0.018}, "isotropic_a_MHz": {"HSE06": -6.59, "DD-PBE0": -6.67, "r²SCAN": -7.21, "PBEsol": -5.33}, "core's_part_of_a_in_HSE06_MHz": 2.95, "axial_b_MHz": {"HSE06": -3.9, "DD-PBE0": -3.88, "r²SCAN": -4.26, "PBEsol": -4.24}, "principal_values_in_HSE06_MHz": [-14.4, -2.82, -2.55], "axis_of_b_in_HSE06": "0.35 0.52 0.78", "quadrupole_coupling_eQVzz/h_MHz": {"HSE06": -2.57, "DD-PBE0": -2.57, "r²SCAN": -2.48, "PBEsol": -2.51}, "η_in_HSE06": 0.13}, {"nucleus": "⁶⁹Ga", "count": 2, "place_Å": "-3.19 -1.54 -1.99", "from_the_nearest_atom_with_the_most_spin_Å": 3.29, "neighbours": "4 O at 1.83 to 1.87 Å", "spin_on_each_atom": {"HSE06": 0.002, "DD-PBE0": 0.002, "r²SCAN": 0.001, "PBEsol": 0.002}, "spin_in_its_sphere_in_HSE06": {"s": -0.001, "p": -0.001}, "isotropic_a_MHz": {"HSE06": -11.7, "DD-PBE0": -11.7, "r²SCAN": -11.8, "PBEsol": -9.68}, "axial_b_MHz": {"HSE06": 0.31, "DD-PBE0": 0.31, "r²SCAN": 0.26, "PBEsol": 0.33}, "principal_values_in_HSE06_MHz": [-12.2, -11.9, -11.1], "axis_of_b_in_HSE06": "0.42 0.89 0.18", "quadrupole_coupling_eQVzz/h_MHz": {"HSE06": 17.5, "DD-PBE0": 17.5, "r²SCAN": 17.1, "PBEsol": 17.2}, "η_in_HSE06": 0.5}, {"nucleus": "⁶⁹Ga", "count": 2, "place_Å": "0.20 -2.97 0.34", "from_the_nearest_atom_with_the_most_spin_Å": 3.36, "neighbours": "4 O at 1.79 to 1.88 Å", "spin_on_each_atom": {"HSE06": -0.001, "DD-PBE0": -0.001, "r²SCAN": -0.001, "PBEsol": -0.001}, "spin_in_its_sphere_in_HSE06": {"s": -0.001, "p": -0.001}, "isotropic_a_MHz": {"HSE06": -9.65, "DD-PBE0": -9.31, "r²SCAN": -13.4, "PBEsol": -13.8}, "axial_b_MHz": {"HSE06": 0.3, "DD-PBE0": 0.3, "r²SCAN": 0.39, "PBEsol": 0.45}, "principal_values_in_HSE06_MHz": [-10.1, -9.78, -9.05], "axis_of_b_in_HSE06": "-0.34 0.70 -0.62", "quadrupole_coupling_eQVzz/h_MHz": {"HSE06": 23.0, "DD-PBE0": 23.1, "r²SCAN": 22.3, "PBEsol": 22.0}, "η_in_HSE06": 0.81}], "agreement_between_methods": {"about": "Each is against HSE06. The overlap is 1 − Σ|s − s′|/Σ(|s| + |s′|) over all atoms, and is 1 where their spins are the same. The counts and the mean are over the shells above that have a principal value of 5 MHz or more in HSE06, and the mean is of the changes' sizes, in the principal value whose axis lies nearest to that of HSE06's largest. DD-PBE0 has nearly HSE06's share of exact exchange in this host, so their agreement is little test.", "DD-PBE0": {"overlap_of_the_atoms'_spins": 0.99, "shells_with_the_same_sign_of_a": "7 of 7", "same_strongest_shell": true, "mean_change_in_the_largest_principal_value_percent": 1}, "r²SCAN": {"overlap_of_the_atoms'_spins": 0.94, "shells_with_the_same_sign_of_a": "7 of 7", "same_strongest_shell": true, "mean_change_in_the_largest_principal_value_percent": 15}, "PBEsol": {"overlap_of_the_atoms'_spins": 0.87, "shells_with_the_same_sign_of_a": "7 of 7", "same_strongest_shell": true, "mean_change_in_the_largest_principal_value_percent": 15}}, "host_crystal": {"space_group": "C2/m", "primitive_cell_Å": ["0.0000 3.0398 0.0000", "-1.3888 0.0000 5.6410", "6.1283 -1.5199 0.0022"], "supercell_matrix": [[-2, -2, -1], [-4, 1, 0], [1, -1, -2]], "nearest_image_Å": 12.6}, "run_times": ["a rough start in PBEsol or PBEsol+U, an HSE06 relaxation, and the couplings in HSE06 and then in the three other methods, in VASP (170 atoms): 6,366 s on 32 vCPUs (AMD EPYC)."]}